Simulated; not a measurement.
{"formula": "CaBi2MnO6", "space_group": "R3", "property": "surface energy and band edges", "of": {"face": "(0 2 -2 1)", "terminations": ["O, with Ca at 0.17 Å beneath it as cut", "O, with Bi at 0.18 Å beneath it as cut"]}, "method": {"name": "r²SCAN+U (U = 1.7 eV on Mn) on a slab", "program": "dft"}, "notes": ["The slab's two sides differ, so its energy and stress are their means, and any pair of numbers is in the order of the terminations.", "With a U, the d or f electrons at a face may have several states, and no other was sought.", "The slab is bare and stoichiometric. A learned potential (PET-OMat) chose its cut.", "The values leave out spin–orbit coupling.", "The remaining notes are on the crystal's structure and ground state.", "In our tests on oxides, the gap in r²SCAN with a U missed measured ones by 0.5 eV on average, and was about as often too wide as too narrow.", "With spin–orbit coupling a gap in r²SCAN+U is usually too narrow, so it needn't be nearer the real one than the gap without.", "r²SCAN+U can choose the wrong magnetic order, or give one to a crystal that really has none."], "caution": "Some of these results are doubtful; see the notes after them.", "structure": {"cell": {"a": 5.716, "c": 14.227}, "sites": [["Ca", "3a", 0, 0, 0], ["Bi", "3a", 0, 0, 0.2208], ["Bi", "3a", 0, 0, 0.7238], ["Mn", "3a", 0, 0, 0.5131], ["O", "9b", 0.0482, 0.77, 0.5992], ["O", "9b", 0.0914, 0.3421, 0.1113]], "relaxed_in": "r²SCAN+U (U = 1.7 eV on Mn)", "starting_structure": "a calculated one from the Alexandria database", "slab": {"atoms": 160, "thickness_A": 19.5, "surface_cell": {"a": 10.04, "b": 11.43, "gamma": 73.5}}}, "values": {"mean_surface_energy_J_per_m2": null, "ionisation_energy_eV": null, "electron_affinity_eV": null}, "ground_state": {"method": "r²SCAN+U", "program": "dft", "energy_above_hull_meV_per_atom": 68, "magnetic_order": "antiferromagnetic"}, "notes_on_the_results": {"notes": ["As cut, the slab has an electric field inside, from a polar cut or from charge that passes between its sides, and it wasn't relaxed. Another termination of this face needn't have one. Such a field tilts a slab's levels, and makes its energy depend on its thickness. So its figures are unreliable, and none is given as a value.", "The cut breaks 9.1 Bi–O (2.30 to 2.52 Å), 5.5 Mn–O (1.91 to 1.93 Å) and 3.6 Ca–O (2.21 to 2.36 Å) bonds per nm², for the two new faces together."], "on_the_method": {"known_error": "None applies, since it gives no value."}}, "run_times": {"this_property": ["The learned potential PET-OMat, first guess at the structure, which DFT may not use (20 atoms): 10 s on 4 vCPUs (Intel Xeon).", "The learned potential PET-OMat, screening and relaxations of candidate slabs, 9 runs: from 8 s (at most 96 atoms) to 12 min (at most 200 atoms, 8 faces) on 16 vCPUs, summing to 28 min.", "r²SCAN+U single point, 33 runs (spin-polarised): from 9 s (20 atoms, 40 k-points) to 16 min (120 atoms, 35 k-points, cell with vacuum) on 16 vCPUs, summing to 2.0 h.", "r²SCAN+U single point, 6 runs (spin-polarised, cell with vacuum): from 16 min (320 atoms, 4 k-points) to 45 min (320 atoms, 15 k-points) on 32 vCPUs (Intel Xeon), summing to 2.8 h.", "r²SCAN+U relaxation in a fixed cell, 4 runs (spin-polarised, cell with vacuum): from 2.2 min (60 atoms, 4 k-points, 7 steps) to 10 min (160 atoms, 6 k-points, 10 steps) on 16 vCPUs (AMD EPYC), summing to 18 min.", "r²SCAN+U relaxation in a fixed cell (160 atoms, 16 k-points, spin-polarised, cell with vacuum, 6 steps): 27 min on 32 vCPUs (Intel Xeon).", "r²SCAN+U single point with band energies (160 atoms, 30 k-points, bands at 14 k-points, spin-polarised, cell with vacuum): 51 min on 32 vCPUs (Intel Xeon).", "r²SCAN+U single point with band energies (20 atoms, 24 k-points, bands at 1 k-point, spin-polarised): 32 s on 4 vCPUs (Intel Xeon).", "r²SCAN+U single point with band energies (100 atoms, 12 k-points, bands at 17 k-points, spin-polarised, cell with vacuum): 5.9 min on 16 vCPUs (AMD EPYC).", "HSE06 single point with band energies (20 atoms, 24 k-points, bands at 2 k-points, spin-polarised): 82 s on 16 vCPUs (AMD EPYC).", "HSE06 single point (100 atoms, 4 k-points, spin-polarised, cell with vacuum): 20 min on 16 vCPUs (Intel Xeon).", "Together these used 182 vCPU-hours.", "These runs were for 10 cuts of its faces together."]}}